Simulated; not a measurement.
{"series": "Ions by the loss of Cl from HfCp₃₋ₙClₙ, in the gas", "what_changes": "the number of Cp ligands that Cl replaces, n", "about": "These values are gathered from the members' own records, and the series may have further members that aren't given here. A pair of members is compared in the methods that have both. The methods disagree on it if two put it in opposite orders, each by more than any stated margin, and it's otherwise too close to tell if one is within that margin. Signs are counted likewise. A percentage is null where the mean size is within the margin. Agreement between methods doesn't show that they're right.", "quantities": [{"quantity": "the threshold at 0 K of dissociative attachment, with the electron on what is lost, in eV", "methods_and_checks": ["A threshold is the least energy that an electron has to bring for the parts at rest, with no barrier or resonance calculated, and a negative one means that the step gives out energy. Single points in PySCF, in a triple-zeta basis with diffuse functions (quadruple zeta for CCSD(T)), on ωB97X-D3(BJ) structures, with a shared spin–orbit shift and, unless the value is vertical, zero-point energy. A member may never have been made. Each ion has the lowest form that any start reached. Other isomers weren't searched for, and may lie lower. Thresholds of attachment aren't checked against measurements."], "members": [{"member": "e⁻ + HfCp2Cl → HfCp2 + Cl⁻", "note": "The singlet of HfCp2 lies too close to its triplet to be sure of its spin.", "ωB97M-V": 1.93, "PBE0-D3(BJ)": 1.85, "r²SCAN-D4": 1.85, "B2GP-PLYP-D3(BJ)": 1.99}, {"member": "e⁻ + HfCpCl2 → HfCpCl + Cl⁻", "note": "The methods disagree on the spin of HfCpCl: the triplet is lower in r²SCAN-D4, by up to 0.03 eV. The relaxed HfCpCl is taken as the singlet in every method. In ωB97M-V, HfCpCl is a mixture of spins (⟨S²⟩ is 0.45, against 0.00 for a pure singlet), and no energy is corrected for that.", "ωB97M-V": 1.59, "PBE0-D3(BJ)": 1.72, "r²SCAN-D4": 1.8, "B2GP-PLYP-D3(BJ)": 1.78, "CCSD(T)": 1.69}, {"member": "e⁻ + HfCl3 → HfCl2 + Cl⁻", "note": "In the reference determinant of CCSD(T), HfCl2 is a mixture of spins (⟨S²⟩ is 0.51, against 0.00 for a pure singlet), which makes CCSD(T) and B2GP-PLYP-D3(BJ) less sure.", "ωB97M-V": 1.46, "PBE0-D3(BJ)": 1.72, "r²SCAN-D4": 1.85, "B2GP-PLYP-D3(BJ)": 1.7, "CCSD(T)": 1.57}], "agreement": {"margin": 0.05, "all methods": {"on_each_member's_sign": {"agree": 3, "disagree": 0}, "on_each_pair's_order": {"agree": 0, "disagree": 0, "too_close_to_tell": 3}}, "PBE0-D3(BJ) against ωB97M-V": {"on_each_member's_sign": {"agree": 3, "disagree": 0}, "on_each_pair's_order": {"agree": 2, "disagree": 0, "too_close_to_tell": 1}, "mean_difference": 0.103, "mean_absolute_difference_as_percent_of_the_mean_size": 9.4, "mean_absolute_difference_in_changes_between_members_as_percent_of_their_mean_size": 72.3}, "r²SCAN-D4 against ωB97M-V": {"on_each_member's_sign": {"agree": 3, "disagree": 0}, "on_each_pair's_order": {"agree": 0, "disagree": 0, "too_close_to_tell": 3}, "mean_difference": 0.173, "mean_absolute_difference_as_percent_of_the_mean_size": 13.7, "mean_absolute_difference_in_changes_between_members_as_percent_of_their_mean_size": 100.0}, "B2GP-PLYP-D3(BJ) against ωB97M-V": {"on_each_member's_sign": {"agree": 3, "disagree": 0}, "on_each_pair's_order": {"agree": 3, "disagree": 0}, "mean_difference": 0.163, "mean_absolute_difference_as_percent_of_the_mean_size": 9.8, "mean_absolute_difference_in_changes_between_members_as_percent_of_their_mean_size": 38.3}, "CCSD(T) against ωB97M-V": {"on_each_member's_sign": {"agree": 2, "disagree": 0}, "on_each_pair's_order": {"agree": 1, "disagree": 0}, "mean_difference": 0.105, "mean_absolute_difference_as_percent_of_the_mean_size": 6.9, "mean_absolute_difference_in_changes_between_members_as_percent_of_their_mean_size": 7.7}}}, {"quantity": "the threshold at 0 K of dissociative ionisation, in eV", "methods_and_checks": ["A threshold is the least energy that an electron has to bring for the parts at rest, with no barrier or resonance calculated, and a negative one means that the step gives out energy. Single points in PySCF, in a triple-zeta basis with diffuse functions (quadruple zeta for CCSD(T)), on ωB97X-D3(BJ) structures, with a shared spin–orbit shift and, unless the value is vertical, zero-point energy. A member may never have been made. Each ion has the lowest form that any start reached. Other isomers weren't searched for, and may lie lower. The check that follows covers only the members that are marked as within it. On 16 measured thresholds of dissociative ionisation (of halomethanes, three hydrides and three carbonyls), ωB97M-V is off by a mean of 0.25 eV (2.1%), which passes the limit of 3% that was set beforehand, as do its trends."], "members": [{"member": "e⁻ + HfCp2Cl → HfCp2⁺ + Cl + 2 e⁻", "ωB97M-V": 10.74, "PBE0-D3(BJ)": 10.67, "r²SCAN-D4": 10.81, "B2GP-PLYP-D3(BJ)": 10.79}, {"member": "e⁻ + HfCpCl2 → HfCpCl⁺ + Cl + 2 e⁻", "ωB97M-V": 11.74, "PBE0-D3(BJ)": 11.67, "r²SCAN-D4": 11.81, "B2GP-PLYP-D3(BJ)": 11.75, "CCSD(T)": 11.77}, {"member": "e⁻ + HfCl3 → HfCl2⁺ + Cl + 2 e⁻", "ωB97M-V": 12.71, "PBE0-D3(BJ)": 12.64, "r²SCAN-D4": 12.76, "B2GP-PLYP-D3(BJ)": 12.68, "CCSD(T)": 12.71}], "agreement": {"margin": 0.05, "all methods": {"on_each_member's_sign": {"agree": 3, "disagree": 0}, "on_each_pair's_order": {"agree": 3, "disagree": 0}}, "PBE0-D3(BJ) against ωB97M-V": {"on_each_member's_sign": {"agree": 3, "disagree": 0}, "on_each_pair's_order": {"agree": 3, "disagree": 0}, "mean_difference": -0.07, "mean_absolute_difference_as_percent_of_the_mean_size": 0.6, "mean_absolute_difference_in_changes_between_members_as_percent_of_their_mean_size": 0.0}, "r²SCAN-D4 against ωB97M-V": {"on_each_member's_sign": {"agree": 3, "disagree": 0}, "on_each_pair's_order": {"agree": 3, "disagree": 0}, "mean_difference": 0.0633, "mean_absolute_difference_as_percent_of_the_mean_size": 0.5, "mean_absolute_difference_in_changes_between_members_as_percent_of_their_mean_size": 1.0}, "B2GP-PLYP-D3(BJ) against ωB97M-V": {"on_each_member's_sign": {"agree": 3, "disagree": 0}, "on_each_pair's_order": {"agree": 3, "disagree": 0}, "mean_difference": 0.01, "mean_absolute_difference_as_percent_of_the_mean_size": 0.3, "mean_absolute_difference_in_changes_between_members_as_percent_of_their_mean_size": 4.1}, "CCSD(T) against ωB97M-V": {"on_each_member's_sign": {"agree": 2, "disagree": 0}, "on_each_pair's_order": {"agree": 1, "disagree": 0}, "mean_difference": 0.015, "mean_absolute_difference_as_percent_of_the_mean_size": 0.1, "mean_absolute_difference_in_changes_between_members_as_percent_of_their_mean_size": 3.1}}}, {"quantity": "the threshold at 0 K of dissociative attachment, with the electron on what remains, in eV", "methods_and_checks": ["A threshold is the least energy that an electron has to bring for the parts at rest, with no barrier or resonance calculated, and a negative one means that the step gives out energy. Single points in PySCF, in a triple-zeta basis with diffuse functions (quadruple zeta for CCSD(T)), on ωB97X-D3(BJ) structures, with a shared spin–orbit shift and, unless the value is vertical, zero-point energy. A member may never have been made. Each ion has the lowest form that any start reached. Other isomers weren't searched for, and may lie lower. Thresholds of attachment aren't checked against measurements."], "members": [{"member": "e⁻ + HfCp2Cl → HfCp2⁻ + Cl", "ωB97M-V": 5.42, "PBE0-D3(BJ)": 5.07, "r²SCAN-D4": 5.05, "B2GP-PLYP-D3(BJ)": 5.31}, {"member": "e⁻ + HfCpCl2 → HfCpCl⁻ + Cl", "ωB97M-V": 4.56, "PBE0-D3(BJ)": 4.62, "r²SCAN-D4": 4.68, "B2GP-PLYP-D3(BJ)": 4.57, "CCSD(T)": 4.42}, {"member": "e⁻ + HfCl3 → HfCl2⁻ + Cl", "ωB97M-V": 3.79, "PBE0-D3(BJ)": 3.96, "r²SCAN-D4": 4.18, "B2GP-PLYP-D3(BJ)": 3.86, "CCSD(T)": 3.75}], "agreement": {"margin": 0.05, "all methods": {"on_each_member's_sign": {"agree": 3, "disagree": 0}, "on_each_pair's_order": {"agree": 3, "disagree": 0}}, "PBE0-D3(BJ) against ωB97M-V": {"on_each_member's_sign": {"agree": 3, "disagree": 0}, "on_each_pair's_order": {"agree": 3, "disagree": 0}, "mean_difference": -0.04, "mean_absolute_difference_as_percent_of_the_mean_size": 4.2, "mean_absolute_difference_in_changes_between_members_as_percent_of_their_mean_size": 31.9}, "r²SCAN-D4 against ωB97M-V": {"on_each_member's_sign": {"agree": 3, "disagree": 0}, "on_each_pair's_order": {"agree": 3, "disagree": 0}, "mean_difference": 0.0467, "mean_absolute_difference_as_percent_of_the_mean_size": 6.4, "mean_absolute_difference_in_changes_between_members_as_percent_of_their_mean_size": 46.6}, "B2GP-PLYP-D3(BJ) against ωB97M-V": {"on_each_member's_sign": {"agree": 3, "disagree": 0}, "on_each_pair's_order": {"agree": 3, "disagree": 0}, "mean_difference": -0.01, "mean_absolute_difference_as_percent_of_the_mean_size": 1.4, "mean_absolute_difference_in_changes_between_members_as_percent_of_their_mean_size": 11.0}, "CCSD(T) against ωB97M-V": {"on_each_member's_sign": {"agree": 2, "disagree": 0}, "on_each_pair's_order": {"agree": 1, "disagree": 0}, "mean_difference": -0.09, "mean_absolute_difference_as_percent_of_the_mean_size": 2.2, "mean_absolute_difference_in_changes_between_members_as_percent_of_their_mean_size": 13.0}}}]}